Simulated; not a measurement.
{"formula": "NiPtTaO6", "space_group": "P4_2nm", "property": "magnetic moments under pressure", "method": {"name": "r²SCAN+U (U = 2.4 eV on Ni), from cells of slightly less and more volume with the shape and atoms relaxed, at 0 K", "program": "dft", "known_error": "In our tests of r²SCAN on three strongly magnetic metals, the net moment's fall with pressure was within 12% of the measured one in two of them, but three times too small in YFe₂, and in 29 crystals whose d ln m/d ln V was 1 or more, another meta-GGA found no magnetic order in half, and typically differed by a factor of two in the rest."}, "notes": ["The values leave out spin–orbit coupling.", "The remaining notes are on the crystal's structure and ground state.", "r²SCAN+U can choose the wrong magnetic order, or give one to a crystal that really has none."], "caution": "Some of these results are doubtful; see the notes after them.", "structure": {"cell": {"a": 4.648, "c": 9.18}, "sites": [["Ni", "2a", 0, 0, 0], ["Pt", "2a", 0, 0, 0.3341], ["Ta", "2a", 0, 0, 0.6715], ["O", "4c", 0.1909, 0.1909, 0.5028], ["O", "4c", 0.1956, 0.1956, 0.1711], ["O", "4c", 0.2032, 0.2032, 0.8279]], "relaxed_in": "r²SCAN+U (U = 2.4 eV on Ni)", "starting_structure": "a calculated one from the Alexandria database"}, "values": {"log_moment_slope_with_log_volume": null, "hydrostatic_bulk_modulus_GPa": 206}, "ground_state": {"method": "r²SCAN+U", "program": "dft", "energy_above_hull_meV_per_atom": 51, "magnetic_order": "ferromagnetic"}, "notes_on_the_results": {"notes": ["With 2% less and more volume (steps of 0.02 in ln V), and the shape and atoms relaxed, in the same magnetic order, the pressure changes by +4.30 and −3.96 GPa, which is a bulk modulus of 206 GPa. Each 1% of volume changes a by 0.40% and c by 0.21%.", "The integral of the spin density's size, which is 0.34 μB per atom, changes by −2.60% when squeezed and by +0.93% when stretched. Those make no single slope, as where the spin state changes. The squeezed side alone gives a d ln m/d ln V of 1.30 and the stretched side 0.46, and neither counts as a result.", "The remaining notes are on the crystal's structure and ground state.", "The crystal comes out as a metal with its U, which suits insulators: a U favours moments, and an order of charges or orbitals that would open a gap can be missed.", "Spin–orbit coupling takes the ground state's density of states at the Fermi level from 0.30 to 0.39 per eV per atom."]}, "run_times": {"this_property": ["r²SCAN+U relaxation in a fixed cell, 5 runs (18 atoms, 432 k-points, spin-polarised): from 36 s to 67 s (both of those: 5 steps) on 16 vCPUs (AMD EPYC), summing to 4.6 min."]}}